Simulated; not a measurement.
{"formula": "Na6Ge2S7", "space_group": "C2/c", "property": "Seebeck coefficient against doping and temperature", "of": {"carriers": "electrons"}, "method": {"name": "Boltzmann equation at a constant relaxation time, on HSE06's bands with spin–orbit coupling, as our own script fitted them to its levels and r²SCAN's", "program": "The DFT code and BoltzTraP2 26.3.1", "known_error": "In our only tests with gaps over 1 eV in r²SCAN, on three oxides and TiCoSb, whose gaps reach 2.2 eV, it fell short of all 14 measured coefficients, typically by a third. Our checks add no k-points between the lines that a note describes, so a value can occasionally be off by several times what they show, above all where many bands cross near an edge, as in a supercell."}, "notes": ["Each mass is that of one parabolic band with as many electrons and the same conductivity or Seebeck coefficient. The Seebeck mass is null where no such band was found.", "The values without an axis are for grains of all orientations side by side. In so low a symmetry the axes are the conductivity's principal ones, which are found anew at each doping and temperature.", "While one sign of carrier conducts, the coefficient depends on how the relaxation time changes with energy, and not on its length. The second set of values has scattering in proportion to the density of states, which in doped crystals missed measurements by more, nearly always falling short, and sometimes had the wrong sign.", "The highest power factor is sought among the dopings of 10¹⁷ to 10²¹ per cm³ that give the coefficient the carriers' own sign, and leave the Fermi level within 0.5 eV of the gap.", "Doping only moves the Fermi level in the static crystal's bands, which is crude at 10²¹ per cm³. Phonon drag and polarons are left out, and whether the crystal can be so doped or so heated isn't calculated.", "The remaining notes are on the crystal's structure and ground state.", "The gap in r²SCAN is typically 20 to 30% too narrow, by our tests."], "values": {"net_doping_per_cm3": [1e+18, 1e+19, 1e+20, 1e+21], "seebeck_coefficient_microvolt_per_K": {"300 K": [-367, -181, -56, 15], "600 K": [-460, -266, -101, 4], "900 K": [-518, -322, -143, -18]}, "seebeck_coefficient_with_scattering_by_density_of_states_microvolt_per_K": {"300 K": [-318, -135, -22, 110], "600 K": [-402, -209, -48, 100], "900 K": [-458, -262, -83, 73]}, "seebeck_coefficient_by_axis_microvolt_per_K": {"best conducting": {"300 K": [-367, -180, -59, 7], "600 K": [-462, -269, -106, -2], "900 K": [-522, -327, -148, -22]}, "second": {"300 K": [-367, -181, -55, 22], "600 K": [-459, -265, -99, 8], "900 K": [-516, -320, -140, -13]}, "third": {"300 K": [-368, -181, -54, 21], "600 K": [-458, -264, -97, 8], "900 K": [-515, -318, -139, -20]}}, "conductivity_over_relaxation_time_1e18_per_ohm_m_s": {"300 K": [0.07, 0.68, 5.5, 11], "600 K": [0.061, 0.6, 4.9, 11], "900 K": [0.047, 0.46, 3.7, 10]}, "conductivity_over_relaxation_time_by_axis_1e18_per_ohm_m_s": {"best conducting": {"300 K": [0.072, 0.71, 5.8, 14], "600 K": [0.064, 0.62, 5.2, 14], "900 K": [0.05, 0.49, 4.0, 12]}, "second": {"300 K": [0.071, 0.69, 5.6, 10], "600 K": [0.062, 0.6, 4.9, 11], "900 K": [0.047, 0.46, 3.7, 10]}, "third": {"300 K": [0.067, 0.65, 5.2, 8.7], "600 K": [0.058, 0.57, 4.6, 9.4], "900 K": [0.044, 0.43, 3.4, 9.1]}}, "fermi_level_above_the_conduction_band_bottom_eV": {"300 K": [-0.04, 0.03, 0.18, 0.46], "600 K": [-0.15, -0.02, 0.16, 0.43], "900 K": [-0.29, -0.1, 0.11, 0.39]}, "conductivity_mass_in_electron_masses": {"300 K": [0.4, 0.41, 0.51, 2.5], "600 K": [0.46, 0.47, 0.58, 2.5], "900 K": [0.6, 0.61, 0.76, 2.7]}, "seebeck_mass_in_electron_masses": {"300 K": [0.37, 0.38, 0.41, null], "600 K": [0.38, 0.39, 0.39, null], "900 K": [0.4, 0.4, 0.41, 0.2]}, "highest_power_factor_over_relaxation_time_1e10_W_per_m_K2_s": {"300 K": 2.3, "600 K": 5.7, "900 K": 7.9}, "doping_at_that_power_factor_per_cm3": {"300 K": 2e+19, "600 K": 4e+19, "900 K": 7e+19}, "seebeck_coefficient_at_that_power_factor_microvolt_per_K": {"300 K": -138, "600 K": -155, "900 K": -172}, "gap_of_these_bands_eV": 3.67}, "structure": {"cell": {"a": 9.084, "b": 10.458, "c": 15.064, "beta": 105}, "sites": [["Na", "4a", 0, 0, 0], ["Na", "4e", 0, 0.078, 0.25], ["Na", "8f", 0.1156, 0.3541, 0.5743], ["Na", "8f", 0.2287, 0.222, 0.8616], ["Ge", "8f", 0.1569, 0.4183, 0.3612], ["S", "4e", 0, 0.5379, 0.25], ["S", "8f", 0.0519, 0.2423, 0.3947], ["S", "8f", 0.1318, 0.1248, 0.679], ["S", "8f", 0.1969, 0.4372, 0.9727]], "relaxed_in": "r²SCAN", "starting_structure": "a measured one from the Crystallography Open Database"}, "ground_state": {"method": "r²SCAN", "program": "dft", "energy_above_hull_meV_per_atom": 0, "magnetic_order": "none"}, "notes_on_the_results": {"notes": ["The bands are r²SCAN's, corrected by a fit to HSE06's own levels at 33 k-points. Near the edges the fit misses a point that is left out of it by about 3 meV, on average.", "The bands have a gap of 3.67 eV, against a gap of 3.06 eV in r²SCAN with spin–orbit coupling.", "The sums count the calculated bands' states within 1.2 eV of the band edges, with BoltzTraP2's limit on the Fermi function's argument (fd._FD_XMAX) set to 60. For the second set, our script finds the mean squared velocity at each energy in bins of 0.005 meV, on up to eight randomly shifted k-meshes.", "BoltzTraP2 interpolated the bands from 518 k-points that symmetry leaves distinct, and misses further points near the edges by about 2 meV. The crystal's lattice planes lie up to 14.6 Å apart, so each k-point near a band edge was put on a line of 16 across the zone, at right angles to those planes. As a check, the sums were repeated with lines of half as many, and with a Fourier series that is smoother from one line to the next, each time with other random shifts. That changes the given tables of Seebeck coefficients and conductivities by 4% or less, with a coefficient's size taken as at least 86 μV/K and at most 500."]}, "run_times": {"this_property": ["r²SCAN+SOC single point with band energies, 5 runs (30 atoms, 18 k-points): from 13 s (bands at 5 k-points) to 31 s (bands at 37 k-points) on 16 vCPUs, summing to 1.8 min.", "Gaussian-process model of a hybrid's correction to the bands, 3 runs: 1 to 2 s each on 4 vCPUs (AMD EPYC), summing to 5 s.", "HSE06+SOC single point with band energies, 5 runs (30 atoms, 9 k-points, light settings): from 66 s (bands at 5 k-points) to 82 s (bands at 6 k-points) on 32 vCPUs (AMD EPYC), summing to 6.2 min.", "r²SCAN+SOC single point with band energies, 8 runs (30 atoms, 18 k-points): from 69 s to 4.9 min (both of those: bands at 61 k-points) on 16 vCPUs (Intel Xeon), summing to 24 min.", "BoltzTraP2, band interpolation and Boltzmann transport, 3 runs (30 atoms, 25 bands): from 18 s (262 irreducible k-points) to 26 s (518 irreducible k-points) on 4 vCPUs (AMD EPYC), summing to 64 s.", "Together these used 10 vCPU-hours."]}}